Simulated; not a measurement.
{"formula": "Mg2Pd5Au", "space_group": "Pbam", "property": "relaxed structure and formation energy", "method": {"name": "r²SCAN", "program": "dft", "known_error": "On alloys and other crystals with few anions or none in our tests, it missed measured formation enthalpies by 0.05 eV per atom and volumes by 1.5% on average. Its competing phases and elements may have used any of our builds. Put on one zero, their energies agreed within 0.13 meV per atom in nine of ten, but about one magnetic run in fifty ended in another state."}, "notes": ["A learned potential took the relaxation's first steps, and DFT finished it. No distortion of lower symmetry was looked for, except any that an order of spins or orbitals brings, so the crystal may be unstable against one.", "The values with spin–orbit coupling rest on a further run, with no atom moved. All the others leave it out.", "The hull is built from a list of measured and predicted phases of these elements, in the same method. Most of those were relaxed by a learned potential and then loosely by DFT, which in a few left the potential's cell as it was.", "In our tests the cohesive energies of 22 transition metals missed by 0.4 eV per atom on average, and a compound carries its elements' errors in proportion.", "The states at the Fermi level are averaged over about 0.1 eV.", "A label such as Pd1 counts that element's sites, in the structure's order.", "The formation energy is relative to hcp Mg, fcc Pd (ferromagnetic in r²SCAN, unlike the real metal; the moments lower that metal by about 10 meV per Pd atom) and fcc Au.", "Our list of phases has no other structure of this formula, so none was compared."], "structure": {"cell": {"a": 5.586, "b": 11.175, "c": 3.978}, "sites": [["Mg", "4g", 0.24, 0.128, 0], ["Pd", "2b", 0, 0, 0.5], ["Pd", "4g", 0.247, 0.3746, 0], ["Pd", "4h", 0.0082, 0.75, 0.5], ["Au", "2d", 0, 0.5, 0.5]], "relaxed_in": "r²SCAN", "before_relaxation": {"source": "a calculated one from the Alexandria database", "space_group": "Pbam", "cell": {"a": 5.625, "b": 11.265, "c": 4.029}, "sites": [["Mg", "4g", 0.2409, 0.1281, 0], ["Pd", "2b", 0, 0, 0.5], ["Pd", "4g", 0.2478, 0.3746, 0], ["Pd", "4h", 0.0069, 0.7501, 0.5], ["Au", "2d", 0, 0.5, 0.5]]}}, "values": {"formation_energy_eV_per_atom": -0.495, "energy_above_hull_meV_per_atom": 11, "cohesive_energy_eV_per_atom": 3.91, "band_gap_eV": 0.0, "states_at_fermi_level_per_eV_per_atom": 0.73, "unenhanced_sommerfeld_coefficient_mJ_per_K2_per_mol_of_atoms": 1.71, "density_g_per_cm3": 10.4, "volume_Å3_per_atom": 15.52, "magnetic_order": "none", "formation_energy_with_spin_orbit_eV_per_atom": -0.496, "band_gap_with_spin_orbit_eV": 0.0, "states_at_fermi_level_with_spin_orbit_per_eV_per_atom": 0.73, "dimensions_of_bonding": 3, "is_polar": false, "nearest_neighbours_Å": {"Mg–Pd": 2.75, "Pd–Au": 2.79}, "neighbours": {"Mg": "10 Pd at 2.75 to 2.83 Å and 2 Au at 2.85 Å [cuboctahedron]", "Pd1": "4 Mg at 2.79 Å, 2 Au at 2.79 Å and 6 Pd (2 at 2.79 and 4 at 2.81 Å) [cuboctahedron]", "Pd2": "4 Mg (1 at 2.75, 1 at 2.76 and 2 at 2.83 Å), 6 Pd (2 at 2.79, 2 at 2.81 and 2 at 2.82 Å) and 2 Au at 2.80 Å [cuboctahedron]", "Pd3": "4 Mg (2 at 2.78 and 2 at 2.79 Å), 7 Pd (5 at 2.79 and 2 at 2.82 Å) and 1 Au at 2.79 Å [cuboctahedron]", "Au": "8 Pd (4 at 2.79 and 4 at 2.80 Å) and 4 Mg at 2.85 Å [cuboctahedron]"}, "shortest_distances_of_other_pairs_Å": {"Mg–Mg": 3.9, "Au–Au": 3.98}, "lowest_mixture_of_other_formulas": [{"formula": "MgPd3", "space_group": "I4/mmm", "share_of_atoms": 0.5, "formation_energy_eV_per_atom": -0.471, "structure_is_from": "the Materials Project"}, {"formula": "MgPd2Au", "space_group": "P4/mmm", "share_of_atoms": 0.5, "formation_energy_eV_per_atom": -0.541, "structure_is_from": "OQMD"}], "energy_above_that_mixture_meV_per_atom": 11}, "notes_on_the_results": {"notes": ["The relaxed crystal is itself among the listed phases, one from Alexandria.", "No lower state came from starting with parallel or opposed spins."]}, "run_times": {"relaxation_and_ground_state": ["The learned potential PET-MAD, first guess at the structure, which DFT may not use (16 atoms): 11 s on 4 vCPUs (AMD EPYC).", "r²SCAN single point, 2 runs (16 atoms): 20 s (140 k-points, light settings) and 26 s (32 k-points, spin-polarised) on 4 vCPUs.", "r²SCAN single point, 11 runs (16 atoms): from 9 s to 18 s (both of those: 140 k-points, spin-polarised, light settings) on 16 vCPUs (AMD EPYC), summing to 2.2 min.", "r²SCAN relaxation (16 atoms, 180 k-points, 5 steps): 20 s on 16 vCPUs (AMD EPYC).", "r²SCAN single point with band energies (16 atoms, 180 k-points, bands at 179 k-points): 22 s on 16 vCPUs (AMD EPYC).", "r²SCAN single point with density of states (16 atoms, 108 k-points, 864-point k-mesh for the density of states): 20 s on 16 vCPUs (AMD EPYC).", "r²SCAN+SOC single point with density of states (16 atoms, 108 k-points, 864-point k-mesh for the density of states): 78 s on 16 vCPUs (AMD EPYC).", "Together these used 77 vCPU-minutes."]}}